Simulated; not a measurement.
{"material": "amorphous Al₀.₅Ti₀.₅O₁.₀₇N₀.₄₆ on GaN", "family": "amorphous insulators on GaN and silicon carbide", "design": {"channel": "GaN", "host": "Ti", "guest": "Al", "share": 0.5, "nitrogen": 0.3}, "what": "one periodic stack of amorphous Al₀.₅Ti₀.₅O₁.₀₇N₀.₄₆ and GaN(0001), with two interfaces", "formula": "Al25Ga120Ti25H18N145O59", "method": "Quenched from the melt with the learned potential PET-MAD, and partly relaxed in r²SCAN with the channel's inner planes held. The barriers use this stack's line-up, HSE06 edges for the channel, and dielectric-dependent PBE0 edges for the vibrating glass. The channel is two mirrored halves, whose backs are capped with hydrogen and face each other across a gap.", "check_against_measurements": {"summary": "Barriers for holes were compared with 18 photoemission values from three groups, mostly of simple oxides on GaN. A change of insulator within one group's values was 0.63 eV off, against 1.03 eV for predicting no change, but among the metal oxides alone it was hardly better than predicting no change. Barriers for electrons failed the same check (1.6 eV off, no better than no change), and oxynitrides, the interface's own dipole and the other properties are unchecked.", "properties": {"barrier for holes": {"bar": "missed, with an error in a change of 0.63 eV, where 0.5 was allowed and predicting no change gives 1.03", "least_change_taken_as_resolved": "0.65 eV"}}, "failed": {"barrier for electrons": "an error in a change of 1.63 eV, against a bar of 0.50 and 1.60 for predicting no change"}}, "known_limit": "Against 12 measured cases on GaN and SiC, ten of this method's conduction edges were within about 0.8 eV, as often high as low. MgO's was about 3 eV too low, and that of an oxide of Al and Ti 1.5 eV too high. So a change in the barrier for electrons between insulators was no better than predicting none.", "caveats": ["By our own rule, a cell is partly crystallised if its cations' strongest Bragg peak is over half a perfect crystal's. Glassy ones have 0.15 to 0.4 of it, and some lie between.", "The hybrid's gaps of these glasses can miss those of real films by about 2 eV either way. Silica's is 9.9 eV against a measured 8.9 (Afanas'ev and Stesmans, 2000), and MgO's barriers on GaN are 2.3 eV for holes and 0.1 for electrons, against a measured 1.2 and 2.8 (Supardan and colleagues, 2019)."], "why_null": "On GaN, this method put the conduction edge about 3 eV too low for MgO, and 1.5 eV too high for an oxide of Al and Ti, so it gives no barrier for electrons for insulators like those.", "against_photoemission": "This very pair wasn't compared. In the check's Al₀.₆₄Ti₀.₃₆O₁.₆₈ on GaN, the insulator's conduction edge over the channel's valence edge is 1.55 eV above one group's measured value, and the barrier for holes is 0.66 eV above one group's measured value. Nitrogen moves the valence edge, and this design may miss by another amount.", "quench_ps": 13.8, "partly_crystallised": false, "strongest_bragg_peak_of_the_cations": 0.172, "barriers_ev": {"electrons": null, "holes": 0.537}, "r2scan_gap_at_one_k_point_ev": 2.105, "largest_force_left_ev_angstrom": 0.118, "structure_from_learned_potential": {"lattice_angstrom": [[9.567, 5.524, 0.0], [-9.567, 5.524, 0.0], [0.0, 0.0, 46.207]], "sites_fractional": [["Ga", 0.0018, 0.5042, 0.6075], ["Ga", 0.1688, 0.8328, 0.6061], ["Ga", 0.0011, 0.9944, 0.6034], ["Ga", 0.1724, 0.3372, 0.606], ["Ga", 0.3323, 0.6661, 0.6086], ["Ga", 0.3399, 0.1663, 0.6052], ["Ga", 0.4963, 0.5005, 0.6103], ["Ga", 0.6697, 0.8367, 0.6091], ["Ga", 0.5065, 0.9989, 0.6077], ["Ga", 0.6644, 0.3338, 0.607], ["Ga", 0.83, 0.6642, 0.6082], ["Ga", 0.8387, 0.1707, 0.6059], ["N", 0.1684, 0.6672, 0.5927], ["N", 0.3391, 0.9985, 0.5928], ["N", 0.1701, 0.1656, 0.5931], ["N", 0.336, 0.5024, 0.5932], ["N", 0.503, 0.8322, 0.5943], ["N", 0.5004, 0.3367, 0.593], ["N", 0.6641, 0.6674, 0.5948], ["N", 0.8348, 0.0006, 0.5928], ["N", 0.6708, 0.1702, 0.5934], ["N", 0.831, 0.4989, 0.5936], ["N", 0.9971, 0.8268, 0.592], ["N", 0.0047, 0.3383, 0.5935], ["Ga", 0.1672, 0.6664, 0.551], ["Ga", 0.3343, 0.9993, 0.5508], ["Ga", 0.1676, 0.1671, 0.5506], ["Ga", 0.3347, 0.5011, 0.5513], ["Ga", 0.5003, 0.8327, 0.5517], ["Ga", 0.5004, 0.3348, 0.551], ["Ga", 0.6659, 0.6667, 0.5521], ["Ga", 0.8323, 0.9993, 0.5507], ["Ga", 0.6669, 0.1673, 0.5511], ["Ga", 0.8331, 0.5, 0.5513], ["Ga", 0.9993, 0.8313, 0.5504], ["Ga", 0.0009, 0.3346, 0.551], ["N", 0.0, 0.5, 0.5372], ["N", 0.1667, 0.8333, 0.5372], ["N", 0.0, 0.0, 0.5372], ["N", 0.1667, 0.3333, 0.5372], ["N", 0.3333, 0.6667, 0.5372], ["N", 0.3333, 0.1667, 0.5372], ["N", 0.5, 0.5, 0.5372], ["N", 0.6667, 0.8333, 0.5372], ["N", 0.5, 0.0, 0.5372], ["N", 0.6667, 0.3333, 0.5372], ["N", 0.8333, 0.6667, 0.5372], ["N", 0.8333, 0.1667, 0.5372], ["Ga", 0.0, 0.5, 0.4948], ["Ga", 0.1667, 0.8333, 0.4948], ["Ga", 0.0, 0.0, 0.4948], ["Ga", 0.1667, 0.3333, 0.4948], ["Ga", 0.3333, 0.6667, 0.4948], ["Ga", 0.3333, 0.1667, 0.4948], ["Ga", 0.5, 0.5, 0.4948], ["Ga", 0.6667, 0.8333, 0.4948], ["Ga", 0.5, 0.0, 0.4948], ["Ga", 0.6667, 0.3333, 0.4948], ["Ga", 0.8333, 0.6667, 0.4948], ["Ga", 0.8333, 0.1667, 0.4948], ["N", 0.1667, 0.6667, 0.4809], ["N", 0.3333, 1.0, 0.4809], ["N", 0.1667, 0.1667, 0.4809], ["N", 0.3333, 0.5, 0.4809], ["N", 0.5, 0.8333, 0.4809], ["N", 0.5, 0.3333, 0.4809], ["N", 0.6667, 0.6667, 0.4809], ["N", 0.8333, 1.0, 0.4809], ["N", 0.6667, 0.1667, 0.4809], ["N", 0.8333, 0.5, 0.4809], ["N", 0.0, 0.8333, 0.4809], ["N", 1.0, 0.3333, 0.4809], ["Ga", 0.1667, 0.6667, 0.4386], ["Ga", 0.3333, 1.0, 0.4386], ["Ga", 0.1667, 0.1667, 0.4386], ["Ga", 0.3333, 0.5, 0.4386], ["Ga", 0.5, 0.8333, 0.4386], ["Ga", 0.5, 0.3333, 0.4386], ["Ga", 0.6667, 0.6667, 0.4386], ["Ga", 0.8333, 1.0, 0.4386], ["Ga", 0.6667, 0.1667, 0.4386], ["Ga", 0.8333, 0.5, 0.4386], ["Ga", 0.0, 0.8333, 0.4386], ["Ga", 1.0, 0.3333, 0.4386], ["N", 0.0, 0.5, 0.4247], ["N", 0.1667, 0.8333, 0.4247], ["N", 0.0, 0.0, 0.4247], ["N", 0.1667, 0.3333, 0.4247], ["N", 0.3333, 0.6667, 0.4247], ["N", 0.3333, 0.1667, 0.4247], ["N", 0.5, 0.5, 0.4247], ["N", 0.6667, 0.8333, 0.4247], ["N", 0.5, 0.0, 0.4247], ["N", 0.6667, 0.3333, 0.4247], ["N", 0.8333, 0.6667, 0.4247], ["N", 0.8333, 0.1667, 0.4247], ["Ga", 0.0, 0.5, 0.3824], ["Ga", 0.1667, 0.8333, 0.3824], ["Ga", 0.0, 0.0, 0.3824], ["Ga", 0.1667, 0.3333, 0.3824], ["Ga", 0.3333, 0.6667, 0.3824], ["Ga", 0.3333, 0.1667, 0.3824], ["Ga", 0.5, 0.5, 0.3824], ["Ga", 0.6667, 0.8333, 0.3824], ["Ga", 0.5, 0.0, 0.3824], ["Ga", 0.6667, 0.3333, 0.3824], ["Ga", 0.8333, 0.6667, 0.3824], ["Ga", 0.8333, 0.1667, 0.3824], ["N", 0.1667, 0.6667, 0.3685], ["N", 0.3333, 1.0, 0.3685], ["N", 0.1667, 0.1667, 0.3685], ["N", 0.3333, 0.5, 0.3685], ["N", 0.5, 0.8333, 0.3685], ["N", 0.5, 0.3333, 0.3685], ["N", 0.6667, 0.6667, 0.3685], ["N", 0.8333, 1.0, 0.3685], ["N", 0.6667, 0.1667, 0.3685], ["N", 0.8333, 0.5, 0.3685], ["N", 0.0, 0.8333, 0.3685], ["N", 1.0, 0.3333, 0.3685], ["H", 0.3333, 1.0, 0.3465], ["H", 0.1667, 0.1667, 0.3465], ["H", 0.3333, 0.5, 0.3465], ["H", 0.5, 0.8333, 0.3465], ["H", 0.6667, 0.6667, 0.3465], ["H", 0.6667, 0.1667, 0.3465], ["H", 0.8333, 0.5, 0.3465], ["H", 0.0, 0.8333, 0.3465], ["H", 1.0, 0.3333, 0.3465], ["Ga", 0.9941, 0.4959, 0.0031], ["Ga", 0.1595, 0.8267, 0.0005], ["Ga", 0.0, 0.9962, 0.9986], ["Ga", 0.1639, 0.3332, 0.0014], ["Ga", 0.3293, 0.6658, 0.9967], ["Ga", 0.3307, 0.1653, 0.9982], ["Ga", 0.5016, 0.5069, 0.9981], ["Ga", 0.6702, 0.8347, 0.0028], ["Ga", 0.5033, 0.0001, 0.9978], ["Ga", 0.6611, 0.3307, 0.0019], ["Ga", 0.8318, 0.6666, 0.0027], ["Ga", 0.8342, 0.1684, 0.9998], ["N", 0.165, 0.6636, 0.0142], ["N", 0.3324, 0.9972, 0.0114], ["N", 0.1658, 0.1643, 0.0128], ["N", 0.3313, 0.502, 0.0134], ["N", 0.4968, 0.8319, 0.0122], ["N", 0.4942, 0.3333, 0.0128], ["N", 0.6653, 0.6665, 0.0158], ["N", 0.8392, 0.0043, 0.0143], ["N", 0.6645, 0.1641, 0.0145], ["N", 0.8277, 0.4973, 0.0151], ["N", 0.9996, 0.8342, 0.015], ["N", 0.9982, 0.3318, 0.0152], ["Ga", 0.1676, 0.6665, 0.0562], ["Ga", 0.3338, 0.9999, 0.0552], ["Ga", 0.1666, 0.1659, 0.0557], ["Ga", 0.3338, 0.5012, 0.0555], ["Ga", 0.4986, 0.8329, 0.0554], ["Ga", 0.4986, 0.3338, 0.0556], ["Ga", 0.6658, 0.6659, 0.057], ["Ga", 0.8353, 0.0013, 0.0562], ["Ga", 0.6665, 0.1657, 0.0563], ["Ga", 0.8325, 0.4997, 0.057], ["Ga", 0.0002, 0.8342, 0.0567], ["Ga", 0.9998, 0.3325, 0.0569], ["N", 0.0, 0.5, 0.0701], ["N", 0.1667, 0.8333, 0.0701], ["N", 0.0, 0.0, 0.0701], ["N", 0.1667, 0.3333, 0.0701], ["N", 0.3333, 0.6667, 0.0701], ["N", 0.3333, 0.1667, 0.0701], ["N", 0.5, 0.5, 0.0701], ["N", 0.6667, 0.8333, 0.0701], ["N", 0.5, 0.0, 0.0701], ["N", 0.6667, 0.3333, 0.0701], ["N", 0.8333, 0.6667, 0.0701], ["N", 0.8333, 0.1667, 0.0701], ["Ga", 0.0, 0.5, 0.1124], ["Ga", 0.1667, 0.8333, 0.1124], ["Ga", 0.0, 0.0, 0.1124], ["Ga", 0.1667, 0.3333, 0.1124], ["Ga", 0.3333, 0.6667, 0.1124], ["Ga", 0.3333, 0.1667, 0.1124], ["Ga", 0.5, 0.5, 0.1124], ["Ga", 0.6667, 0.8333, 0.1124], ["Ga", 0.5, 0.0, 0.1124], ["Ga", 0.6667, 0.3333, 0.1124], ["Ga", 0.8333, 0.6667, 0.1124], ["Ga", 0.8333, 0.1667, 0.1124], ["N", 0.1667, 0.6667, 0.1263], ["N", 0.3333, 1.0, 0.1263], ["N", 0.1667, 0.1667, 0.1263], ["N", 0.3333, 0.5, 0.1263], ["N", 0.5, 0.8333, 0.1263], ["N", 0.5, 0.3333, 0.1263], ["N", 0.6667, 0.6667, 0.1263], ["N", 0.8333, 1.0, 0.1263], ["N", 0.6667, 0.1667, 0.1263], ["N", 0.8333, 0.5, 0.1263], ["N", 0.0, 0.8333, 0.1263], ["N", 1.0, 0.3333, 0.1263], ["Ga", 0.1667, 0.6667, 0.1686], ["Ga", 0.3333, 1.0, 0.1686], ["Ga", 0.1667, 0.1667, 0.1686], ["Ga", 0.3333, 0.5, 0.1686], ["Ga", 0.5, 0.8333, 0.1686], ["Ga", 0.5, 0.3333, 0.1686], ["Ga", 0.6667, 0.6667, 0.1686], ["Ga", 0.8333, 1.0, 0.1686], ["Ga", 0.6667, 0.1667, 0.1686], ["Ga", 0.8333, 0.5, 0.1686], ["Ga", 0.0, 0.8333, 0.1686], ["Ga", 1.0, 0.3333, 0.1686], ["N", 0.0, 0.5, 0.1825], ["N", 0.1667, 0.8333, 0.1825], ["N", 0.0, 0.0, 0.1825], ["N", 0.1667, 0.3333, 0.1825], ["N", 0.3333, 0.6667, 0.1825], ["N", 0.3333, 0.1667, 0.1825], ["N", 0.5, 0.5, 0.1825], ["N", 0.6667, 0.8333, 0.1825], ["N", 0.5, 0.0, 0.1825], ["N", 0.6667, 0.3333, 0.1825], ["N", 0.8333, 0.6667, 0.1825], ["N", 0.8333, 0.1667, 0.1825], ["Ga", 0.0, 0.5, 0.2248], ["Ga", 0.1667, 0.8333, 0.2248], ["Ga", 0.0, 0.0, 0.2248], ["Ga", 0.1667, 0.3333, 0.2248], ["Ga", 0.3333, 0.6667, 0.2248], ["Ga", 0.3333, 0.1667, 0.2248], ["Ga", 0.5, 0.5, 0.2248], ["Ga", 0.6667, 0.8333, 0.2248], ["Ga", 0.5, 0.0, 0.2248], ["Ga", 0.6667, 0.3333, 0.2248], ["Ga", 0.8333, 0.6667, 0.2248], ["Ga", 0.8333, 0.1667, 0.2248], ["N", 0.1667, 0.6667, 0.2387], ["N", 0.3333, 1.0, 0.2387], ["N", 0.1667, 0.1667, 0.2387], ["N", 0.3333, 0.5, 0.2387], ["N", 0.5, 0.8333, 0.2387], ["N", 0.5, 0.3333, 0.2387], ["N", 0.6667, 0.6667, 0.2387], ["N", 0.8333, 1.0, 0.2387], ["N", 0.6667, 0.1667, 0.2387], ["N", 0.8333, 0.5, 0.2387], ["N", 0.0, 0.8333, 0.2387], ["N", 1.0, 0.3333, 0.2387], ["H", 0.3333, 1.0, 0.2608], ["H", 0.1667, 0.1667, 0.2608], ["H", 0.3333, 0.5, 0.2608], ["H", 0.5, 0.8333, 0.2608], ["H", 0.6667, 0.6667, 0.2608], ["H", 0.6667, 0.1667, 0.2608], ["H", 0.8333, 0.5, 0.2608], ["H", 0.0, 0.8333, 0.2608], ["H", 1.0, 0.3333, 0.2608], ["O", 0.2432, 0.0863, 0.8421], ["Ti", 0.6332, 0.3569, 0.8847], ["Ti", 0.21, 0.0167, 0.6675], ["O", 0.703, 0.8573, 0.9636], ["O", 0.6134, 0.2604, 0.74], ["O", 0.0367, 0.9877, 0.9581], ["O", 0.1373, 0.2061, 0.9145], ["O", 0.7865, 0.3596, 0.9108], ["O", 0.8163, 0.7329, 0.7719], ["N", 0.1058, 0.2402, 0.7455], ["O", 0.9665, 0.4795, 0.9628], ["O", 0.478, 0.3735, 0.6994], ["Ti", 0.9429, 0.5012, 0.7647], ["N", 0.3541, 0.9063, 0.7477], ["Ti", 0.73, 0.0437, 0.6735], ["O", 0.534, 0.023, 0.956], ["O", 0.0121, 0.7906, 0.859], ["Ti", 0.8847, 0.7555, 0.7266], ["N", 0.1445, 0.9296, 0.9122], ["Ti", 0.9822, 0.3152, 0.8301], ["Al", 0.7539, 0.3209, 0.7141], ["O", 0.9936, 0.5355, 0.6463], ["N", 0.8229, 0.483, 0.8632], ["Ti", 0.2383, 0.7667, 0.777], ["O", 0.0246, 0.3632, 0.9143], ["Ti", 0.9831, 0.8042, 0.9358], ["N", 0.8091, 0.7486, 0.9128], ["Al", 0.9476, 0.4599, 0.8905], ["Ti", 0.8301, 0.8202, 0.6696], ["Al", 0.6949, 0.9956, 0.9431], ["O", 0.7388, 0.7327, 0.7029], ["Ti", 0.0254, 0.1468, 0.6617], ["Ti", 0.7624, 0.8802, 0.8983], ["O", 0.8523, 0.0514, 0.9166], ["O", 0.7757, 0.4641, 0.7936], ["Al", 0.1984, 0.5086, 0.7925], ["Ti", 0.2583, 0.2874, 0.771], ["O", 0.9343, 0.631, 0.7429], ["O", 0.0157, 0.4562, 0.8031], ["O", 0.559, 0.6339, 0.7979], ["O", 0.6791, 0.1876, 0.6878], ["Ti", 0.0224, 0.6875, 0.666], ["O", 0.7489, 0.4666, 0.6998], ["N", 0.8087, 0.6582, 0.6502], ["O", 0.1579, 0.6968, 0.6943], ["O", 0.36, 0.1433, 0.6456], ["N", 0.7837, 0.2252, 0.8238], ["N", 0.9035, 0.0606, 0.6919], ["Al", 0.1828, 0.0904, 0.9327], ["O", 0.3698, 0.2178, 0.7536], ["O", 0.9093, 0.3709, 0.736], ["N", 0.2496, 0.4702, 0.6994], ["Al", 0.4326, 0.5061, 0.8763], ["N", 0.7271, 0.634, 0.8309], ["O", 0.8711, 0.1707, 0.6457], ["Ti", 0.6353, 0.7457, 0.8308], ["Al", 0.6982, 0.5773, 0.791], ["N", 0.3318, 0.5195, 0.9072], ["O", 0.2997, 0.683, 0.8084], ["Ti", 0.8168, 0.6646, 0.8654], ["O", 0.7084, 0.8741, 0.6501], ["O", 0.0525, 0.4169, 0.8638], ["O", 0.5536, 0.024, 0.6468], ["Ti", 0.6431, 0.4793, 0.6689], ["O", 0.5846, 0.4973, 0.7576], ["Al", 0.8178, 0.3319, 0.9469], ["O", 0.4694, 0.6562, 0.8544], ["Al", 0.2849, 0.6389, 0.6825], ["N", 0.2892, 0.6454, 0.9547], ["N", 0.4818, 0.4795, 0.6513], ["N", 0.5038, 0.5465, 0.9586], ["O", 0.529, 0.919, 0.8369], ["O", 0.3397, 0.1491, 0.9561], ["O", 0.6544, 0.3066, 0.9617], ["Al", 0.5213, 0.3515, 0.7346], ["O", 0.9941, 0.8236, 0.6917], ["O", 0.3231, 0.7742, 0.888], ["Ti", 0.3966, 0.7141, 0.917], ["Al", 0.1111, 0.6247, 0.9456], ["Ti", 0.4753, 0.0976, 0.7625], ["Al", 0.4946, 0.5911, 0.763], ["Al", 0.7494, 0.3798, 0.8285], ["O", 0.7407, 0.9448, 0.8104], ["N", 0.1206, 0.8181, 0.7939], ["O", 0.2769, 0.3526, 0.8641], ["N", 0.1774, 0.1557, 0.6878], ["O", 0.8217, 0.685, 0.9637], ["N", 0.1482, 0.8432, 0.6462], ["Ti", 0.1547, 0.8045, 0.887], ["Al", 0.5226, 0.1454, 0.6653], ["O", 0.3236, 0.6604, 0.647], ["N", 0.8348, 0.1779, 0.9589], ["N", 0.0456, 0.6422, 0.9091], ["N", 0.1461, 0.5862, 0.7593], ["O", 0.1559, 0.34, 0.8091], ["Ti", 0.6439, 0.0555, 0.8073], ["Al", 0.8886, 0.9912, 0.8331], ["O", 0.0118, 0.1611, 0.8442], ["O", 0.2523, 0.8515, 0.8464], ["O", 0.1791, 0.3215, 0.6461], ["O", 0.4066, 0.7833, 0.7043], ["Al", 0.6773, 0.6918, 0.9465], ["Al", 0.3224, 0.4843, 0.9471], ["Ti", 0.3249, 0.3714, 0.6762], ["O", 0.1667, 0.3337, 0.9613], ["O", 0.1038, 0.7668, 0.9626], ["Al", 0.1619, 0.3637, 0.8919], ["O", 0.5118, 0.2107, 0.9071], ["N", 0.5872, 0.8341, 0.9156], ["O", 0.5846, 0.4938, 0.8842], ["Al", 0.9942, 0.2125, 0.9352], ["O", 0.0063, 0.9853, 0.6445], ["O", 0.0098, 0.9632, 0.8135], ["Al", 0.0457, 0.0931, 0.7191], ["Ti", 0.15, 0.4233, 0.7337], ["Ti", 0.9927, 0.8701, 0.7789], ["O", 0.6654, 0.9701, 0.7091], ["Ti", 0.5372, 0.8849, 0.7352], ["Al", 0.2021, 0.2336, 0.8348], ["O", 0.5592, 0.7513, 0.748], ["O", 0.3435, 0.2789, 0.8084], ["O", 0.6281, 0.3246, 0.6479], ["O", 0.3566, 0.017, 0.6903], ["N", 0.3079, 0.4732, 0.7634], ["Al", 0.5043, 0.1657, 0.9435], ["Al", 0.1321, 0.9039, 0.831], ["Al", 0.2976, 0.8563, 0.7092], ["Ti", 0.3683, 0.7776, 0.8462], ["N", 0.48, 0.0957, 0.8015], ["Al", 0.4138, 0.1814, 0.8253], ["N", 0.0102, 0.9384, 0.7417], ["O", 0.5714, 0.2897, 0.8452], ["O", 0.6172, 0.0374, 0.7657], ["N", 0.7847, 0.8557, 0.8594]]}, "structure_after_r2scan": {"lattice_angstrom": [[9.567, 5.524, 0.0], [-9.567, 5.524, 0.0], [0.0, 0.0, 46.207]], "sites_fractional": [["Ga", 0.0019, 0.5049, 0.6076], ["Ga", 0.1683, 0.8333, 0.6064], ["Ga", 1.0, 0.9957, 0.6044], ["Ga", 0.1723, 0.3384, 0.6061], ["Ga", 0.3333, 0.6676, 0.6086], ["Ga", 0.3383, 0.1659, 0.6054], ["Ga", 0.4965, 0.5, 0.6099], ["Ga", 0.6707, 0.8378, 0.6094], ["Ga", 0.5061, 0.9992, 0.608], ["Ga", 0.6633, 0.3319, 0.6074], ["Ga", 0.8295, 0.6636, 0.6077], ["Ga", 0.8375, 0.1697, 0.6054], ["N", 0.1685, 0.668, 0.5928], ["N", 0.3387, 0.9988, 0.593], ["N", 0.1691, 0.1662, 0.5935], ["N", 0.3359, 0.503, 0.5933], ["N", 0.504, 0.8334, 0.5944], ["N", 0.5002, 0.3356, 0.5931], ["N", 0.664, 0.6679, 0.5947], ["N", 0.835, 0.0006, 0.5926], ["N", 0.67, 0.1698, 0.5934], ["N", 0.8302, 0.4977, 0.5938], ["N", 0.9968, 0.8287, 0.5924], ["N", 0.0045, 0.3388, 0.5935], ["Ga", 0.1673, 0.6668, 0.5511], ["Ga", 0.3343, 0.9993, 0.551], ["Ga", 0.1672, 0.1669, 0.5508], ["Ga", 0.3346, 0.5012, 0.5513], ["Ga", 0.5007, 0.8331, 0.5519], ["Ga", 0.5005, 0.3346, 0.5511], ["Ga", 0.6658, 0.667, 0.5521], ["Ga", 0.8325, 0.9992, 0.5507], ["Ga", 0.6666, 0.1673, 0.5511], ["Ga", 0.8328, 0.4997, 0.5514], ["Ga", 0.9992, 0.8318, 0.5506], ["Ga", 0.0009, 0.3349, 0.5511], ["N", 0.0, 0.5, 0.5372], ["N", 0.1667, 0.8333, 0.5372], ["N", 0.0, 0.0, 0.5372], ["N", 0.1667, 0.3333, 0.5372], ["N", 0.3333, 0.6667, 0.5372], ["N", 0.3333, 0.1667, 0.5372], ["N", 0.5, 0.5, 0.5372], ["N", 0.6667, 0.8333, 0.5372], ["N", 0.5, 0.0, 0.5372], ["N", 0.6667, 0.3333, 0.5372], ["N", 0.8333, 0.6667, 0.5372], ["N", 0.8333, 0.1667, 0.5372], ["Ga", 0.0, 0.5, 0.4948], ["Ga", 0.1667, 0.8333, 0.4948], ["Ga", 0.0, 0.0, 0.4948], ["Ga", 0.1667, 0.3333, 0.4948], ["Ga", 0.3333, 0.6667, 0.4948], ["Ga", 0.3333, 0.1667, 0.4948], ["Ga", 0.5, 0.5, 0.4948], ["Ga", 0.6667, 0.8333, 0.4948], ["Ga", 0.5, 0.0, 0.4948], ["Ga", 0.6667, 0.3333, 0.4948], ["Ga", 0.8333, 0.6667, 0.4948], ["Ga", 0.8333, 0.1667, 0.4948], ["N", 0.1667, 0.6667, 0.4809], ["N", 0.3333, 1.0, 0.4809], ["N", 0.1667, 0.1667, 0.4809], ["N", 0.3333, 0.5, 0.4809], ["N", 0.5, 0.8333, 0.4809], ["N", 0.5, 0.3333, 0.4809], ["N", 0.6667, 0.6667, 0.4809], ["N", 0.8333, 1.0, 0.4809], ["N", 0.6667, 0.1667, 0.4809], ["N", 0.8333, 0.5, 0.4809], ["N", 0.0, 0.8333, 0.4809], ["N", 1.0, 0.3333, 0.4809], ["Ga", 0.1667, 0.6667, 0.4386], ["Ga", 0.3333, 1.0, 0.4386], ["Ga", 0.1667, 0.1667, 0.4386], ["Ga", 0.3333, 0.5, 0.4386], ["Ga", 0.5, 0.8333, 0.4386], ["Ga", 0.5, 0.3333, 0.4386], ["Ga", 0.6667, 0.6667, 0.4386], ["Ga", 0.8333, 1.0, 0.4386], ["Ga", 0.6667, 0.1667, 0.4386], ["Ga", 0.8333, 0.5, 0.4386], ["Ga", 0.0, 0.8333, 0.4386], ["Ga", 1.0, 0.3333, 0.4386], ["N", 0.0, 0.5, 0.4247], ["N", 0.1667, 0.8333, 0.4247], ["N", 0.0, 0.0, 0.4247], ["N", 0.1667, 0.3333, 0.4247], ["N", 0.3333, 0.6667, 0.4247], ["N", 0.3333, 0.1667, 0.4247], ["N", 0.5, 0.5, 0.4247], ["N", 0.6667, 0.8333, 0.4247], ["N", 0.5, 0.0, 0.4247], ["N", 0.6667, 0.3333, 0.4247], ["N", 0.8333, 0.6667, 0.4247], ["N", 0.8333, 0.1667, 0.4247], ["Ga", 0.0, 0.5, 0.3824], ["Ga", 0.1667, 0.8333, 0.3824], ["Ga", 0.0, 0.0, 0.3824], ["Ga", 0.1667, 0.3333, 0.3824], ["Ga", 0.3333, 0.6667, 0.3824], ["Ga", 0.3333, 0.1667, 0.3824], ["Ga", 0.5, 0.5, 0.3824], ["Ga", 0.6667, 0.8333, 0.3824], ["Ga", 0.5, 0.0, 0.3824], ["Ga", 0.6667, 0.3333, 0.3824], ["Ga", 0.8333, 0.6667, 0.3824], ["Ga", 0.8333, 0.1667, 0.3824], ["N", 0.1667, 0.6667, 0.3685], ["N", 0.3333, 1.0, 0.3685], ["N", 0.1667, 0.1667, 0.3685], ["N", 0.3333, 0.5, 0.3685], ["N", 0.5, 0.8333, 0.3685], ["N", 0.5, 0.3333, 0.3685], ["N", 0.6667, 0.6667, 0.3685], ["N", 0.8333, 1.0, 0.3685], ["N", 0.6667, 0.1667, 0.3685], ["N", 0.8333, 0.5, 0.3685], ["N", 0.0, 0.8333, 0.3685], ["N", 1.0, 0.3333, 0.3685], ["H", 0.3333, 1.0, 0.3465], ["H", 0.1667, 0.1667, 0.3465], ["H", 0.3333, 0.5, 0.3465], ["H", 0.5, 0.8333, 0.3465], ["H", 0.6667, 0.6667, 0.3465], ["H", 0.6667, 0.1667, 0.3465], ["H", 0.8333, 0.5, 0.3465], ["H", 0.0, 0.8333, 0.3465], ["H", 1.0, 0.3333, 0.3465], ["Ga", 0.9946, 0.4961, 0.0029], ["Ga", 0.16, 0.8272, 0.0005], ["Ga", 0.0013, 0.9971, 0.9984], ["Ga", 0.1649, 0.3341, 0.0012], ["Ga", 0.3293, 0.6668, 0.9967], ["Ga", 0.3313, 0.1657, 0.9981], ["Ga", 0.5024, 0.5074, 0.9977], ["Ga", 0.6707, 0.8352, 0.0025], ["Ga", 0.5037, 0.0008, 0.9979], ["Ga", 0.6616, 0.3309, 0.0018], ["Ga", 0.8328, 0.6672, 0.0026], ["Ga", 0.8345, 0.1689, 0.9996], ["N", 0.1648, 0.6638, 0.0142], ["N", 0.3329, 0.9977, 0.0114], ["N", 0.1667, 0.1652, 0.0127], ["N", 0.3323, 0.5029, 0.0133], ["N", 0.4977, 0.8327, 0.0122], ["N", 0.495, 0.3336, 0.0127], ["N", 0.6664, 0.6674, 0.0155], ["N", 0.8398, 0.0047, 0.014], ["N", 0.665, 0.1645, 0.0144], ["N", 0.8282, 0.4977, 0.0149], ["N", 0.0001, 0.835, 0.015], ["N", 0.9989, 0.3324, 0.015], ["Ga", 0.1675, 0.6664, 0.0562], ["Ga", 0.3339, 0.0, 0.0552], ["Ga", 0.1666, 0.1661, 0.0556], ["Ga", 0.3338, 0.5013, 0.0554], ["Ga", 0.4986, 0.833, 0.0554], ["Ga", 0.4987, 0.3339, 0.0555], ["Ga", 0.6659, 0.6661, 0.0568], ["Ga", 0.8354, 0.0014, 0.0561], ["Ga", 0.6665, 0.1657, 0.0562], ["Ga", 0.8324, 0.4997, 0.0569], ["Ga", 0.0002, 0.8343, 0.0566], ["Ga", 0.9998, 0.3326, 0.0567], ["N", 0.0, 0.5, 0.0701], ["N", 0.1667, 0.8333, 0.0701], ["N", 0.0, 0.0, 0.0701], ["N", 0.1667, 0.3333, 0.0701], ["N", 0.3333, 0.6667, 0.0701], ["N", 0.3333, 0.1667, 0.0701], ["N", 0.5, 0.5, 0.0701], ["N", 0.6667, 0.8333, 0.0701], ["N", 0.5, 0.0, 0.0701], ["N", 0.6667, 0.3333, 0.0701], ["N", 0.8333, 0.6667, 0.0701], ["N", 0.8333, 0.1667, 0.0701], ["Ga", 0.0, 0.5, 0.1124], ["Ga", 0.1667, 0.8333, 0.1124], ["Ga", 0.0, 0.0, 0.1124], ["Ga", 0.1667, 0.3333, 0.1124], ["Ga", 0.3333, 0.6667, 0.1124], ["Ga", 0.3333, 0.1667, 0.1124], ["Ga", 0.5, 0.5, 0.1124], ["Ga", 0.6667, 0.8333, 0.1124], ["Ga", 0.5, 0.0, 0.1124], ["Ga", 0.6667, 0.3333, 0.1124], ["Ga", 0.8333, 0.6667, 0.1124], ["Ga", 0.8333, 0.1667, 0.1124], ["N", 0.1667, 0.6667, 0.1263], ["N", 0.3333, 1.0, 0.1263], ["N", 0.1667, 0.1667, 0.1263], ["N", 0.3333, 0.5, 0.1263], ["N", 0.5, 0.8333, 0.1263], ["N", 0.5, 0.3333, 0.1263], ["N", 0.6667, 0.6667, 0.1263], ["N", 0.8333, 1.0, 0.1263], ["N", 0.6667, 0.1667, 0.1263], ["N", 0.8333, 0.5, 0.1263], ["N", 0.0, 0.8333, 0.1263], ["N", 1.0, 0.3333, 0.1263], ["Ga", 0.1667, 0.6667, 0.1686], ["Ga", 0.3333, 1.0, 0.1686], ["Ga", 0.1667, 0.1667, 0.1686], ["Ga", 0.3333, 0.5, 0.1686], ["Ga", 0.5, 0.8333, 0.1686], ["Ga", 0.5, 0.3333, 0.1686], ["Ga", 0.6667, 0.6667, 0.1686], ["Ga", 0.8333, 1.0, 0.1686], ["Ga", 0.6667, 0.1667, 0.1686], ["Ga", 0.8333, 0.5, 0.1686], ["Ga", 0.0, 0.8333, 0.1686], ["Ga", 1.0, 0.3333, 0.1686], ["N", 0.0, 0.5, 0.1825], ["N", 0.1667, 0.8333, 0.1825], ["N", 0.0, 0.0, 0.1825], ["N", 0.1667, 0.3333, 0.1825], ["N", 0.3333, 0.6667, 0.1825], ["N", 0.3333, 0.1667, 0.1825], ["N", 0.5, 0.5, 0.1825], ["N", 0.6667, 0.8333, 0.1825], ["N", 0.5, 0.0, 0.1825], ["N", 0.6667, 0.3333, 0.1825], ["N", 0.8333, 0.6667, 0.1825], ["N", 0.8333, 0.1667, 0.1825], ["Ga", 0.0, 0.5, 0.2248], ["Ga", 0.1667, 0.8333, 0.2248], ["Ga", 0.0, 0.0, 0.2248], ["Ga", 0.1667, 0.3333, 0.2248], ["Ga", 0.3333, 0.6667, 0.2248], ["Ga", 0.3333, 0.1667, 0.2248], ["Ga", 0.5, 0.5, 0.2248], ["Ga", 0.6667, 0.8333, 0.2248], ["Ga", 0.5, 0.0, 0.2248], ["Ga", 0.6667, 0.3333, 0.2248], ["Ga", 0.8333, 0.6667, 0.2248], ["Ga", 0.8333, 0.1667, 0.2248], ["N", 0.1667, 0.6667, 0.2387], ["N", 0.3333, 1.0, 0.2387], ["N", 0.1667, 0.1667, 0.2387], ["N", 0.3333, 0.5, 0.2387], ["N", 0.5, 0.8333, 0.2387], ["N", 0.5, 0.3333, 0.2387], ["N", 0.6667, 0.6667, 0.2387], ["N", 0.8333, 1.0, 0.2387], ["N", 0.6667, 0.1667, 0.2387], ["N", 0.8333, 0.5, 0.2387], ["N", 0.0, 0.8333, 0.2387], ["N", 1.0, 0.3333, 0.2387], ["H", 0.3333, 1.0, 0.2608], ["H", 0.1667, 0.1667, 0.2608], ["H", 0.3333, 0.5, 0.2608], ["H", 0.5, 0.8333, 0.2608], ["H", 0.6667, 0.6667, 0.2608], ["H", 0.6667, 0.1667, 0.2608], ["H", 0.8333, 0.5, 0.2608], ["H", 0.0, 0.8333, 0.2608], ["H", 1.0, 0.3333, 0.2608], ["O", 0.2433, 0.0901, 0.8424], ["Ti", 0.6332, 0.3591, 0.8847], ["Ti", 0.2026, 0.0195, 0.6682], ["O", 0.7019, 0.857, 0.9632], ["O", 0.6124, 0.2707, 0.7404], ["O", 0.0376, 0.9899, 0.9578], ["O", 0.1386, 0.209, 0.9143], ["O", 0.7872, 0.3629, 0.9105], ["O", 0.8213, 0.7411, 0.7713], ["N", 0.1126, 0.2555, 0.7461], ["O", 0.9665, 0.4809, 0.9626], ["O", 0.4814, 0.3796, 0.6995], ["Ti", 0.9463, 0.5109, 0.7646], ["N", 0.3552, 0.9161, 0.7478], ["Ti", 0.7338, 0.0506, 0.6752], ["O", 0.5338, 0.0234, 0.9559], ["O", 0.0122, 0.795, 0.8591], ["Ti", 0.8864, 0.7628, 0.7267], ["N", 0.1443, 0.9321, 0.9121], ["Ti", 0.9841, 0.3229, 0.8299], ["Al", 0.7517, 0.3196, 0.7153], ["O", 0.9979, 0.539, 0.6464], ["N", 0.8238, 0.4875, 0.8629], ["Ti", 0.245, 0.7784, 0.7776], ["O", 0.0254, 0.3658, 0.914], ["Ti", 0.9829, 0.8039, 0.9357], ["N", 0.8098, 0.7508, 0.9126], ["Al", 0.9482, 0.4637, 0.8903], ["Ti", 0.8286, 0.8113, 0.6683], ["Al", 0.6936, 0.9967, 0.9432], ["O", 0.7392, 0.7262, 0.7021], ["Ti", 0.0273, 0.1616, 0.6622], ["Ti", 0.7638, 0.8847, 0.8984], ["O", 0.8544, 0.0537, 0.9166], ["O", 0.7766, 0.4727, 0.7937], ["Al", 0.1993, 0.5171, 0.7931], ["Ti", 0.2602, 0.299, 0.7722], ["O", 0.9354, 0.6375, 0.7415], ["O", 0.0171, 0.4631, 0.8029], ["O", 0.5641, 0.6381, 0.7986], ["O", 0.667, 0.1742, 0.6911], ["Ti", 0.0239, 0.6878, 0.6666], ["O", 0.7534, 0.4619, 0.6982], ["N", 0.8088, 0.653, 0.6496], ["O", 0.1627, 0.7026, 0.6948], ["O", 0.3527, 0.1414, 0.6456], ["N", 0.7853, 0.2321, 0.8232], ["N", 0.9153, 0.1117, 0.6945], ["Al", 0.1831, 0.093, 0.9327], ["O", 0.3699, 0.2285, 0.7543], ["O", 0.9078, 0.3769, 0.737], ["N", 0.2615, 0.4838, 0.6997], ["Al", 0.435, 0.5123, 0.8764], ["N", 0.7361, 0.6497, 0.8309], ["O", 0.8676, 0.167, 0.6447], ["Ti", 0.6383, 0.7562, 0.8311], ["Al", 0.7021, 0.5875, 0.7912], ["N", 0.3341, 0.5257, 0.907], ["O", 0.301, 0.6896, 0.809], ["Ti", 0.8182, 0.666, 0.8657], ["O", 0.7154, 0.8749, 0.6501], ["O", 0.0544, 0.4249, 0.8636], ["O", 0.5511, 0.0252, 0.647], ["Ti", 0.6433, 0.4761, 0.6692], ["O", 0.5884, 0.5117, 0.7566], ["Al", 0.8177, 0.3337, 0.9465], ["O", 0.4725, 0.6626, 0.8544], ["Al", 0.2946, 0.6522, 0.6826], ["N", 0.2898, 0.6481, 0.9546], ["N", 0.4821, 0.4773, 0.6509], ["N", 0.5051, 0.5471, 0.9582], ["O", 0.5306, 0.9236, 0.8358], ["O", 0.3401, 0.1503, 0.9561], ["O", 0.6542, 0.3068, 0.9615], ["Al", 0.5202, 0.3604, 0.7353], ["O", 0.9958, 0.8315, 0.6912], ["O", 0.3236, 0.7789, 0.8882], ["Ti", 0.3968, 0.7196, 0.9172], ["Al", 0.1111, 0.6272, 0.9457], ["Ti", 0.475, 0.1052, 0.7624], ["Al", 0.4968, 0.6021, 0.764], ["Al", 0.7499, 0.3854, 0.8282], ["O", 0.7443, 0.9539, 0.8095], ["N", 0.1225, 0.8277, 0.7931], ["O", 0.2791, 0.3594, 0.8641], ["N", 0.1782, 0.1631, 0.6881], ["O", 0.8238, 0.686, 0.9635], ["N", 0.1435, 0.8433, 0.6463], ["Ti", 0.1552, 0.8082, 0.8869], ["Al", 0.5143, 0.1398, 0.6662], ["O", 0.3276, 0.6662, 0.647], ["N", 0.8348, 0.1795, 0.9585], ["N", 0.0457, 0.6464, 0.9092], ["N", 0.1504, 0.5984, 0.7594], ["O", 0.158, 0.3476, 0.8092], ["Ti", 0.6464, 0.0627, 0.8064], ["Al", 0.8899, 0.0009, 0.8329], ["O", 0.0136, 0.1692, 0.8442], ["O", 0.2521, 0.8549, 0.8462], ["O", 0.1803, 0.3293, 0.6464], ["O", 0.4153, 0.8028, 0.7032], ["Al", 0.6789, 0.6917, 0.9465], ["Al", 0.3243, 0.4883, 0.9469], ["Ti", 0.3288, 0.3772, 0.6768], ["O", 0.1676, 0.3376, 0.961], ["O", 0.1055, 0.7694, 0.9627], ["Al", 0.1639, 0.3681, 0.8919], ["O", 0.5129, 0.2116, 0.907], ["N", 0.5865, 0.8411, 0.9149], ["O", 0.586, 0.4974, 0.884], ["Al", 0.9959, 0.2157, 0.935], ["O", 0.0045, 0.9925, 0.6459], ["O", 0.0107, 0.9701, 0.8139], ["Al", 0.0489, 0.1098, 0.7198], ["Ti", 0.1607, 0.4387, 0.734], ["Ti", 0.9948, 0.8824, 0.7788], ["O", 0.6798, 0.944, 0.708], ["Ti", 0.548, 0.902, 0.7339], ["Al", 0.2038, 0.2392, 0.8353], ["O", 0.5367, 0.7634, 0.7525], ["O", 0.345, 0.2841, 0.809], ["O", 0.6246, 0.3186, 0.6485], ["O", 0.3525, 0.0212, 0.6903], ["N", 0.3104, 0.4841, 0.7641], ["Al", 0.5041, 0.1663, 0.9434], ["Al", 0.1323, 0.9084, 0.831], ["Al", 0.2979, 0.8634, 0.7098], ["Ti", 0.3711, 0.7839, 0.8464], ["N", 0.4789, 0.0976, 0.8015], ["Al", 0.4142, 0.1849, 0.8257], ["N", 0.0089, 0.9495, 0.7412], ["O", 0.5728, 0.2954, 0.845], ["O", 0.6234, 0.0542, 0.7642], ["N", 0.7835, 0.8677, 0.8594]]}, "definitions": "The barrier for holes is the channel's valence edge less the insulator's, and that for electrons is the insulator's conduction edge less the channel's. By our own rule, the glass's valence edge passes over one filled level for every 20 anions, which in oxides usually puts it 0.2 to 0.7 eV under the highest, and with nitrogen can put it further. Its conduction edge passes over up to as many empty levels that are spread over fewer than ten atoms.", "run_times": ["r²SCAN and HSE06 on the channel's crystal (4 atoms): 11 s on 16 vCPUs (Intel Xeon).", "melt, quench and vibrations of the glass with PET-MAD, 6 runs (116 atoms): 3,328 to 3,561 s each on 4 vCPUs (AMD EPYC).", "r²SCAN relaxation of the glass in the DFT code, 6 runs (116 atoms): 139 to 421 s each on 16 vCPUs (AMD EPYC, Intel Xeon).", "levels of the glass in the DFT code, once with HSE06 and twice with dielectric-dependent PBE0, 6 runs (116 atoms): 267 to 682 s each on 16 vCPUs (AMD EPYC, Intel Xeon).", "melt and quench of the insulator on the channel with PET-MAD, 10 runs (302 atoms): 737 to 1,775 s each on 16 vCPUs (AMD EPYC, Intel Xeon).", "r²SCAN relaxation of the stack in the DFT code, 10 runs (392 atoms): 481 to 1,069 s each on 16 vCPUs (Intel Xeon)."]}